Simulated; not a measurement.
{"formula": "LaMgAu4Sn2", "space_group": "R-3m", "property": "orbital make-up of the electronic states", "method": {"name": "r²SCAN, with Löwdin's projections of the states", "program": "our DFT code", "known_error": "In our tests on 61 crystals, our DFT code and VASP agreed within 0.05 eV on a centre and 1 point on a share nine times in ten, but another choice of orbitals often changes a share by 10 to 60% of itself, and typically moves a centre by 0.1 eV, or by 0.3 for an early metal's d and 0.7 for a metal's p."}, "notes": ["Our DFT code projects the states on free atoms' orbitals, made orthogonal by Löwdin's method, and our own script averages over energy, so counts and shares are approximate.", "A shell's centre is the mean energy of the middle 80% of its filled states, over all its element's atoms, and its marks are the means around their 10% and 90% points. Its count includes its share of the bonds, so a formally empty shell has one too.", "Energies are from the Fermi level, and states are counted down to −12 eV, or −17 for La 5d, Sn 5s and Sn 5p. A shell may have gaps between its marks, so its centre is a mean and needn't be a level. Weight in a distant band can pull a mark far out, and the centre too.", "Densities of states are of both spins, and are converged to about 5%, except beside narrow peaks and in dips. Those at the Fermi level are averaged over about 0.1 eV, so beside a steep edge they take in its tail.", "The rest of the states lies in shells that aren't named, such as most elements' outer s, or in no orbital, as between the atoms. Most metals' empty p shells aren't projected on, so their neighbours' counts and shares take in part of that weight.", "The d shell of La is wide enough to take in part of the neighbours' states, so its weight in the filled states and at the Fermi level can be too high.", "The f shell of La is empty in the free atom, so its count is mixed in from other states, and its weight in the filled states and at the Fermi level depends much on the projection.", "These states are calculated without spin–orbit coupling, which would split Au 5d and Sn 5p."], "structure": {"cell": {"a": 4.742, "c": 26.677}, "sites": [["La", "3a", 0, 0, 0], ["Mg", "3b", 0, 0, 0.5], ["Au", "6c", 0, 0, 0.142], ["Au", "6c", 0, 0, 0.3951], ["Sn", "6c", 0, 0, 0.2483]], "relaxed_in": "r²SCAN", "starting_structure": "a calculated one from the Alexandria database"}, "values": {"filled_shells": {"La 5d": {"electrons_per_atom": 2.3, "centre_eV": -2.65, "lower_mark_eV": -6.7, "upper_mark_eV": -0.3}, "La 4f": {"electrons_per_atom": 0.2, "centre_eV": -2.13, "lower_mark_eV": -5.3, "upper_mark_eV": -0.2}, "Au 5d": {"electrons_per_atom": 9.7, "centre_eV": -4.98, "lower_mark_eV": -6.1, "upper_mark_eV": -3.7}, "Sn 5s": {"electrons_per_atom": 1.6, "centre_eV": -7.61, "lower_mark_eV": -9.6, "upper_mark_eV": -2.2}, "Sn 5p": {"electrons_per_atom": 3.1, "centre_eV": -3.35, "lower_mark_eV": -6.5, "upper_mark_eV": -0.6}}, "states_at_the_fermi_level_per_eV_per_atom": 0.32, "mean_states_per_eV_per_atom_in_ranges_from_the_fermi_level": {"−1.5 to 0 eV": 0.38, "−0.3 to 0 eV": 0.35, "0 to 0.3 eV": 0.26, "0 to 1.5 eV": 0.34}, "shares_at_the_fermi_level_percent": {"Sn 5p": 34, "La 5d": 24, "Au 5d": 10, "La 4f": 4, "Sn 5s": 4, "the rest": 25}, "states_at_the_fermi_level_per_eV_per_atom_of_its_element": {"La 5d": 0.61, "La 4f": 0.11, "Au 5d": 0.063, "Sn 5s": 0.049, "Sn 5p": 0.43}}, "ground_state": {"method": "r²SCAN", "program": "our DFT code", "energy_above_hull_meV_per_atom": 44, "magnetic_order": "none"}, "notes_on_the_results": {"notes": ["Within 1.5 eV of the Fermi level the density of states, per eV and atom and averaged over about 0.1 eV, is highest (0.51) at the upper end of that range. Within 1.5 eV of the Fermi level it is lowest (0.20) at +1.00 eV."]}, "run_times": {"this_property": ["Our DFT code, r²SCAN single point with density of states (8 atoms, 9×9×9 k-mesh, 16×16×16 k-mesh for the density of states): 31 s on 16 vCPUs (AMD EPYC)."]}}